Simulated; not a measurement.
{"formula": "Hf6RhAl2", "space_group": "P-62m", "property": "Bader charges", "method": {"name": "r²SCAN, with Bader's analysis of the density", "program": "our DFT code", "known_error": "In our tests on over 100 crystals, our DFT code's and VASP's mean charges of an element differed by 0.01 e in the median, and by about 0.3 e at most, in perchlorates, where our DFT code's match a calculation with all the electrons."}, "notes": ["Sites are numbered by element in the order of the structure's list, and are given only where an element's atoms differ by 0.05 e or more.", "A Bader charge is not an oxidation state: in a salt it's usually smaller, and in an alloy it also counts how the atoms share the space.", "Our own script averages the atoms' charges, and gives any maximum of the density on a bond between two like atoms of a non-metal or metalloid to those atoms.", "Electrons between the atoms, as in an electride, count as an atom's unless the density has a maximum there.", "The values leave out spin–orbit coupling."], "structure": {"cell": {"a": 7.921, "c": 3.3}, "sites": [["Hf", "3f", 0.3991, 0, 0], ["Hf", "3g", 0.7379, 0, 0.5], ["Rh", "1a", 0, 0, 0], ["Al", "2d", "1/3", "2/3", 0.5]], "relaxed_in": "r²SCAN", "starting_structure": "a calculated one from the Alexandria database"}, "values": {"mean_charges_e": {"Hf": 0.84, "Rh": -2.36, "Al": -1.33}, "charges_of_unlike_sites_e": {"Hf1": 0.75, "Hf2": 0.92}, "mean_basin_volumes_Å3": {"Hf": 18.2, "Rh": 24.4, "Al": 22.9}}, "ground_state": {"method": "r²SCAN", "program": "our DFT code", "energy_above_hull_meV_per_atom": 0, "magnetic_order": "none"}, "run_times": {"this_property": ["Our DFT code, r²SCAN single point with Bader charges (9 atoms, 735 k-points): 59 s on 4 vCPUs (AMD EPYC)."]}}